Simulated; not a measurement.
{"material": "amorphous Ta₂Zr₂O₉ on InAlAs₂", "family": "amorphous insulators on silicon, germanium and other cubic channels", "design": {"channel": "InAlAs2", "host": "Ta", "guest": "Zr", "share": 0.5, "nitrogen": 0}, "what": "one cell of amorphous Ta₂Zr₂O₉", "formula": "Ta16Zr16O72", "method": "Quenched from the melt with the learned potential PET-MAD, which also gave the vibrations, and relaxed with its cell in r²SCAN (our DFT code). The gap with vibrations is from one snapshot, so its difference from the gap at rest is noisy. A gap is at Γ. It passes over one filled level for every 20 anions, and up to as many empty ones that are spread over fewer than ten atoms. The optical permittivity is from r²SCAN in VASP.", "check_against_measurements": {"summary": "This method failed its check, against internal photoemission from one group on 12 channels and photoemission from seven groups on silicon. Between channels, a change in the insulator's conduction edge over the channel's valence edge was 0.68 eV off (root mean square), where 0.5 was allowed and predicting no change gives 0.70. A change of insulator was 0.69 eV off for electrons, against 0.64, and 0.87 for holes, against 0.92. Without silica, both were about twice as far off as predicting no change. Against internal photoemission, the conduction edges of insulators other than silica lay 0.5 eV too low on silicon, on average, and 0.5 eV too high on germanium. Barriers for holes were 0.7 eV too high on average, and Al₂O₃'s and HfO₂'s on silicon 0.9 to 2.3 eV too high. Nine of the alloy channels weren't compared, SiGe among them. The channel's gap, which the barrier for electrons subtracts, is unchecked, as are the density, the permittivity and the bonds.", "properties": {}}, "caveats": ["By our own rule, a cell is partly crystallised if its cations' strongest Bragg peak is over half a perfect crystal's. Glassy ones have 0.15 to 0.4 of it, and some lie between.", "The hybrid's gaps of these glasses can miss those of real films by about 2 eV either way. Silica's is 9.9 eV against a measured 8.9 (Afanas'ev and Stesmans, 2000)."], "quench_ps": 13.8, "partly_crystallised": false, "density_g_cm3": 6.383, "optical_permittivity_zz": 4.323, "gap_ev": {"r2scan": 4.218, "hse06": 5.298, "dielectric_dependent_pbe0": 5.892, "dielectric_dependent_pbe0_with_vibrations": 5.636}, "cations": {"Ta": {"anions_around": 6.0, "median_bond_angstrom": 1.988}, "Zr": {"anions_around": 6.25, "median_bond_angstrom": 2.123}}, "largest_force_left_ev_angstrom": 0.044, "structure_from_learned_potential": {"lattice_angstrom": [[11.268, 0.0, 0.0], [0.0, 11.268, 0.0], [0.0, 0.0, 11.268]], "sites_fractional": [["O", 0.1481, 0.4943, 0.5641], ["O", 0.6293, 0.0937, 0.3221], ["Zr", 0.4605, 0.7574, 0.4843], ["O", 0.7343, 0.3284, 0.9167], ["Ta", 0.1279, 0.7971, 0.5543], ["O", 0.7668, 0.9733, 0.1403], ["O", 0.6427, 0.6854, 0.432], ["O", 0.0525, 0.6027, 0.1164], ["O", 0.9175, 0.7779, 0.5702], ["O", 0.9364, 0.9177, 0.7621], ["O", 0.6063, 0.3609, 0.1131], ["O", 0.7095, 0.8557, 0.594], ["Zr", 0.4671, 0.0461, 0.3765], ["O", 0.0027, 0.035, 0.9783], ["O", 0.9669, 0.0864, 0.2048], ["Zr", 0.921, 0.8995, 0.0758], ["Ta", 0.9621, 0.6439, 0.9785], ["O", 0.483, 0.7888, 0.7252], ["Zr", 0.4936, 0.5887, 0.7604], ["O", 0.0004, 0.25, 0.8974], ["Zr", 0.423, 0.77, 0.1826], ["O", 0.3338, 0.1646, 0.7222], ["Ta", 0.8307, 0.8054, 0.7231], ["Ta", 0.3668, 0.499, 0.306], ["O", 0.0284, 0.8055, 0.946], ["Zr", 0.1396, 0.6885, 0.2466], ["O", 0.1958, 0.2681, 0.3079], ["O", 0.1784, 0.3087, 0.0584], ["O", 0.7943, 0.2177, 0.3972], ["O", 0.5817, 0.6767, 0.1816], ["O", 0.145, 0.9872, 0.4452], ["O", 0.1201, 0.5619, 0.9047], ["O", 0.9245, 0.2426, 0.6136], ["Ta", 0.3028, 0.2196, 0.1869], ["O", 0.1767, 0.1053, 0.1299], ["O", 0.6755, 0.5974, 0.6822], ["Zr", 0.4898, 0.2375, 0.6359], ["Ta", 0.5862, 0.9364, 0.6894], ["O", 0.5156, 0.2304, 0.8298], ["O", 0.9636, 0.4424, 0.7388], ["O", 0.3008, 0.6196, 0.1417], ["Ta", 0.6901, 0.5994, 0.2789], ["Ta", 0.8002, 0.0775, 0.2633], ["O", 0.848, 0.7354, 0.0548], ["Ta", 0.3839, 0.122, 0.8794], ["O", 0.8686, 0.6643, 0.8111], ["O", 0.5427, 0.4779, 0.3259], ["Ta", 0.85, 0.3341, 0.4962], ["O", 0.0991, 0.6932, 0.6793], ["O", 0.6043, 0.0975, 0.6602], ["O", 0.9865, 0.3902, 0.4178], ["O", 0.3998, 0.2013, 0.0301], ["Zr", 0.5359, 0.3613, 0.9507], ["Zr", 0.2408, 0.4829, 0.0275], ["O", 0.2852, 0.7733, 0.5248], ["O", 0.4749, 0.6048, 0.5695], ["O", 0.1852, 0.5205, 0.3187], ["O", 0.0979, 0.1177, 0.7347], ["O", 0.3104, 0.5789, 0.7401], ["Zr", 0.1049, 0.9448, 0.8393], ["O", 0.3216, 0.0576, 0.2713], ["O", 0.0754, 0.7374, 0.405], ["O", 0.0321, 0.8516, 0.2012], ["Zr", 0.2118, 0.0941, 0.5868], ["Ta", 0.0408, 0.2804, 0.7378], ["O", 0.9439, 0.3091, 0.1135], ["O", 0.4759, 0.9843, 0.8349], ["O", 0.3383, 0.4085, 0.4387], ["O", 0.1819, 0.3669, 0.7647], ["O", 0.2431, 0.8203, 0.8593], ["Zr", 0.1481, 0.9818, 0.2671], ["O", 0.8681, 0.4986, 0.9663], ["Ta", 0.044, 0.1928, 0.0518], ["Ta", 0.1563, 0.3859, 0.4382], ["O", 0.4792, 0.8704, 0.3215], ["Ta", 0.1567, 0.5361, 0.7311], ["O", 0.3769, 0.4436, 0.9329], ["Ta", 0.401, 0.8239, 0.8864], ["O", 0.2492, 0.833, 0.2334], ["O", 0.823, 0.6982, 0.2971], ["O", 0.6117, 0.5058, 0.876], ["Zr", 0.8015, 0.8008, 0.4396], ["O", 0.4214, 0.8798, 0.0438], ["O", 0.3901, 0.6623, 0.3428], ["Zr", 0.6184, 0.2921, 0.302], ["O", 0.5056, 0.4124, 0.6772], ["O", 0.3801, 0.1337, 0.5117], ["O", 0.7737, 0.4947, 0.1778], ["O", 0.1473, 0.2563, 0.5528], ["O", 0.3489, 0.397, 0.1709], ["O", 0.8331, 0.961, 0.3822], ["O", 0.4981, 0.9296, 0.5365], ["Ta", 0.7885, 0.3664, 0.0711], ["O", 0.1659, 0.9281, 0.6622], ["O", 0.7456, 0.4592, 0.4082], ["Zr", 0.7832, 0.4868, 0.7896], ["O", 0.7514, 0.3948, 0.6287], ["O", 0.7014, 0.8809, 0.8076], ["O", 0.5761, 0.3011, 0.4849], ["O", 0.4547, 0.226, 0.2779], ["O", 0.4479, 0.6729, 0.9216], ["O", 0.2406, 0.0487, 0.91], ["Zr", 0.6092, 0.4859, 0.5364], ["O", 0.7543, 0.2274, 0.1806]]}, "structure_after_r2scan": {"lattice_angstrom": [[11.073, -0.164, 0.215], [-0.164, 11.151, 0.225], [0.215, 0.225, 11.614]], "sites_fractional": [["O", 0.1388, 0.4874, 0.5528], ["O", 0.619, 0.1006, 0.3136], ["Zr", 0.4572, 0.7582, 0.5056], ["O", 0.7295, 0.3313, 0.9109], ["Ta", 0.1219, 0.7978, 0.5522], ["O", 0.7912, 0.9766, 0.1417], ["O", 0.636, 0.6762, 0.4398], ["O", 0.092, 0.6046, 0.1004], ["O", 0.9259, 0.8112, 0.567], ["O", 0.9467, 0.8979, 0.7684], ["O", 0.6036, 0.3617, 0.095], ["O", 0.7013, 0.8497, 0.6034], ["Zr", 0.4498, 0.0629, 0.3539], ["O", 0.0026, 0.0308, 0.9771], ["O", 0.973, 0.062, 0.2785], ["Zr", 0.9249, 0.8857, 0.0733], ["Ta", 0.9848, 0.6409, 0.9702], ["O", 0.505, 0.7761, 0.8093], ["Zr", 0.4497, 0.5965, 0.7985], ["O", 0.9792, 0.2374, 0.8612], ["Zr", 0.4386, 0.7702, 0.2219], ["O", 0.3401, 0.1344, 0.7045], ["Ta", 0.8296, 0.7908, 0.7212], ["Ta", 0.3746, 0.4927, 0.3056], ["O", 0.0527, 0.8005, 0.9398], ["Zr", 0.1442, 0.6909, 0.2511], ["O", 0.1855, 0.2706, 0.2959], ["O", 0.1846, 0.3292, 0.044], ["O", 0.8044, 0.2256, 0.3637], ["O", 0.5981, 0.6798, 0.2032], ["O", 0.1636, 0.9753, 0.4474], ["O", 0.1181, 0.5447, 0.8916], ["O", 0.8945, 0.2339, 0.6049], ["Ta", 0.2867, 0.2343, 0.1729], ["O", 0.1533, 0.1164, 0.1253], ["O", 0.7562, 0.6246, 0.6643], ["Zr", 0.5005, 0.2353, 0.6175], ["Ta", 0.5907, 0.9372, 0.7084], ["O", 0.4954, 0.239, 0.8095], ["O", 0.9619, 0.4386, 0.7274], ["O", 0.323, 0.6279, 0.1673], ["Ta", 0.7032, 0.5871, 0.2897], ["Ta", 0.8056, 0.0746, 0.2707], ["O", 0.8676, 0.7154, 0.064], ["Ta", 0.3684, 0.1222, 0.8684], ["O", 0.8832, 0.6624, 0.828], ["O", 0.5473, 0.4639, 0.3121], ["Ta", 0.8095, 0.3231, 0.4939], ["O", 0.0828, 0.6802, 0.6689], ["O", 0.6162, 0.0949, 0.6607], ["O", 0.9655, 0.3846, 0.4278], ["O", 0.399, 0.2042, 0.0113], ["Zr", 0.5364, 0.3515, 0.9379], ["Zr", 0.2524, 0.5161, 0.0321], ["O", 0.2794, 0.7507, 0.529], ["O", 0.5084, 0.6441, 0.6302], ["O", 0.1795, 0.5188, 0.3167], ["O", 0.0802, 0.1028, 0.7088], ["O", 0.2974, 0.5696, 0.7225], ["Zr", 0.0971, 0.9625, 0.833], ["O", 0.3135, 0.0633, 0.2436], ["O", 0.0758, 0.7434, 0.4036], ["O", 0.0456, 0.8499, 0.1887], ["Zr", 0.217, 0.0845, 0.5795], ["Ta", 0.0268, 0.2655, 0.7062], ["O", 0.9429, 0.281, 0.0785], ["O", 0.4895, 0.9933, 0.8518], ["O", 0.3271, 0.3958, 0.4292], ["O", 0.1723, 0.3512, 0.7359], ["O", 0.2747, 0.9432, 0.9011], ["Zr", 0.141, 0.9846, 0.2706], ["O", 0.8733, 0.4927, 0.9729], ["Ta", 0.0682, 0.2027, 0.0001], ["Ta", 0.1359, 0.3848, 0.4303], ["O", 0.4772, 0.8796, 0.3555], ["Ta", 0.1383, 0.5211, 0.7173], ["O", 0.3909, 0.4608, 0.9264], ["Ta", 0.4035, 0.8385, 0.9267], ["O", 0.2596, 0.8323, 0.2489], ["O", 0.8329, 0.6941, 0.3096], ["O", 0.6049, 0.5057, 0.8342], ["Zr", 0.7954, 0.7912, 0.4516], ["O", 0.4654, 0.8605, 0.0685], ["O", 0.4048, 0.6469, 0.3675], ["Zr", 0.6222, 0.2896, 0.2781], ["O", 0.4924, 0.4092, 0.6337], ["O", 0.3897, 0.1367, 0.4964], ["O", 0.7699, 0.4599, 0.1993], ["O", 0.1359, 0.2424, 0.5385], ["O", 0.3443, 0.4097, 0.1605], ["O", 0.7751, 0.9462, 0.3822], ["O", 0.4665, 0.9022, 0.6061], ["Ta", 0.7895, 0.358, 0.0624], ["O", 0.1777, 0.9161, 0.6661], ["O", 0.7488, 0.4819, 0.4322], ["Zr", 0.798, 0.489, 0.7926], ["O", 0.7398, 0.3945, 0.6456], ["O", 0.7167, 0.875, 0.8108], ["O", 0.6222, 0.2825, 0.4775], ["O", 0.4462, 0.2362, 0.2603], ["O", 0.3332, 0.6815, 0.9371], ["O", 0.1985, 0.1463, 0.8914], ["Zr", 0.6303, 0.5207, 0.5731], ["O", 0.7454, 0.2123, 0.1617]]}, "run_times": ["r²SCAN and HSE06 on the channel's crystal in our DFT code (8 atoms): 322 s on 16 vCPUs (Intel Xeon).", "melt, quench and vibrations of the glass with PET-MAD, 6 runs (104 atoms): 978 to 2,252 s each on 4 vCPUs (AMD EPYC, Intel Xeon).", "r²SCAN relaxation of the glass in our DFT code, 6 runs (104 atoms): 138 to 628 s each on 16 vCPUs (AMD EPYC, Intel Xeon).", "levels of the glass in our DFT code, once with HSE06 and twice with dielectric-dependent PBE0, 6 runs (104 atoms): 210 to 450 s each on 16 vCPUs (AMD EPYC).", "melt and quench of the insulator on the channel with PET-MAD, 10 runs (230 atoms): 638 to 1,238 s each on 16 vCPUs (AMD EPYC, Intel Xeon).", "r²SCAN relaxation of the stack in our DFT code, 10 runs (230 atoms): 170 to 600 s each on 16 vCPUs (AMD EPYC, Intel Xeon)."]}